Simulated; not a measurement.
{"what": "Modifying a surface, as before an etch: OH replaced by F, on a rearranged form of amorphous SiO₂ with OH", "coverage": "2 exchanges in the cell, which is 1.4 per nm²", "series": "The coverage changes, through 1, 2, 4 and 6 in the cell.", "method": "Plane-wave PAW DFT in our DFT code, with a smooth cutoff centred on 570 eV, a Γ-centred 2×2 mesh, a dipole correction, and Gaussian smearing of 0.02 eV, extrapolated to zero. Slabs and gases were relaxed in r²SCAN+rVV10. RPBE, rev-vdW-DF2 and HSE06 are single points on the r²SCAN+rVV10 structures and lattice, and of those only rev-vdW-DF2 has dispersion. The cell keeps the untreated lattice, so a modified layer can be strained. Energies have no zero-point, thermal or spin–orbit terms, and none is a barrier. Each slab's energy had a search for lower electronic states, spin-polarised ones included (a lighter one in HSE06). Each gas is the lowest of a few shapes, in each functional's own lowest spin, which needn't be the measured ground state.", "starting_surface": "H₁₂O₆₀Si₂₉, over 145.1 Å². The slab was cut from a glass that the learned potential PET-MAD-S 1.6 quenched from the melt, and that r²SCAN+rVV10 relaxed to zero stress. Its lower part is held, and the cut bonds there are capped with H or OH. That potential chose which silanols to condense, and annealed the top, and r²SCAN+rVV10 then chose among several forms. This is one patch of 1.5 nm² of one glass, whose sites differ from each other and from other patches'. It has strained small rings, and hollows about 5 Å deep. All that, and any count in its name, describes the surface as it was first made. A further search with nothing added, on learned potentials and then in DFT, found a rearranged form, which is the start here. Its energy against the first, in eV a cell, is -1.62 in r²SCAN+rVV10, -2.00 in RPBE and -1.62 in rev-vdW-DF2. Back bonds broken: 3 Si–O. New ones: 2 Si–O. Atoms other than H, N, O, S and halogens that lie over 1.2 Å from the first places that they best match: 4 Si (up to 2.2 Å). Its top, from which heights count, lies 0.6 Å above the first form's. A real surface needn't have this form.", "search": "Basin hopping with short anneals, on the learned potentials PET-MAD-XS and PET-MAD-S (1.6), which have no spin, tried 3,714 structures, with the added atoms on the surface, in its bonds and beneath it. The lowest from a search that began on the surface as it was first made was a start and a candidate too. The lowest structures from other starting surfaces and with other added elements were also tried here, first on a learned potential. The surface's own atoms could move, but none was added or lost beyond the exchange, which fixes only the net composition. A structure didn't count if a molecule had come off (but for a hydride that hydrogen bonds hold), if two like added atoms had bonded, if one lay among the held atoms, or if it stood over 6 Å above the starting top. DFT calculated 18 of them and relaxed 17, with PET-MAD-S choosing the optimiser's steps. The lowest in this cell needn't be the real surface's form, nor one that it can reach.", "known_errors": "This surface's values haven't been checked against measurements. On elemental metals, r²SCAN+rVV10 overbound 14 measured adatoms by a mean 12% of their bonds (0.41 eV), and RPBE erred by 5%. Against nine measured enthalpies of reactions among main-group gases, the bare electronic energies were off by a mean 2% (0.16 eV) in r²SCAN+rVV10, 8% in RPBE, 5% in rev-vdW-DF2 and 2% in HSE06. Against four of tungsten's fluorides, which also lack spin–orbit coupling, r²SCAN+rVV10 overbound by a mean 7% (0.9 eV). Removal energies haven't been checked against measurements, and aren't etch rates. They can jump by several eV between coverages, with how well the hole heals. Of about 1,600 whose remaining atoms another calculation also reached, a fifth were over 10% lower with the rest in its lowest known form. RPBE's removal energies can be far below the others'. In one test each on Si, TiN and HfO₂, relaxing the slabs in RPBE at its own volume raised them by 1, 5 and 19% (up to 0.65 eV), which closed under a fifth of that difference. A second search, twice as hard and from another seed, ended over 0.05 eV a cell above or below the first in 3 of 78 plain overlayers, and in 33 of 76 rebuilt layers. Those 33 differed by a median 3% of the mean reaction energy (0.04 eV), and four by over 10%. On the same structures and one k-point, VASP differed from our DFT code by a mean 0.7% in both 173 reaction energies (0.01 eV) and 100 removal energies (0.03 eV).", "lowest_structure_in_r²SCAN+rVV10": "The added atoms lie on the surface, and break none of its back bonds.", "reaction_energies_eV (negative is downhill)": [{"reaction": "OH(surface) + HF(g) → F(surface) + H₂O(g)", "mean_from_the_starting_surface": {"r²SCAN+rVV10": -0.37, "RPBE": -0.4, "rev-vdW-DF2": -0.34, "HSE06": -0.38}, "methods_on_its_sign": "they agree", "mean_from_1_to_2_in_the_cell": {"r²SCAN+rVV10": -0.37, "RPBE": -0.41, "rev-vdW-DF2": -0.34, "HSE06": -0.37}}, {"reaction": "OH(surface) + 1/2 F₂(g) → F(surface) + 1/2 O₂(g) + 1/2 H₂(g)", "mean_from_the_starting_surface": {"r²SCAN+rVV10": -0.7, "RPBE": -0.74, "rev-vdW-DF2": -0.63, "HSE06": -0.67}, "methods_on_its_sign": "they agree"}], "the_modified_layer": {"about": "All in r²SCAN+rVV10, as means over each group. For the surface's own atoms, two numbers are the values before and after the modification. Bonds are judged by distance. A back bond joins two of the starting surface's atoms, other than H and terminal groups, and counts as broken once it's 25% longer or another atom has gone into it. ICOHP (more negative for a stronger covalent bond, and not a bond energy) and the bond order ICOBI come from our DFT code's own, still provisional projection, and compare only between bonds of the same elements. Bader's charges are left out where their basins are in doubt. Löwdin's depend on the projection, and show only trends.", "added_atoms": [{"atoms": "2 F, bonded to 1 Si", "height_over_those_Å": 1.29, "Bader_charge_e": -0.86, "Löwdin_charge_e": -0.47, "F–Si": {"length_Å": 1.568, "ICOHP_eV": -9.19, "ICOBI": 0.69}}], "lowest_and_highest_added_atom_over_the_starting_top_Å": [-1.12, -0.31], "mean_distance_to_the_nearest_like_added_atom_Å": {"F": 6.07}, "the_surface's_atoms": [{"atoms": "2 Si, bonded to 1 F of the added atoms", "rise_Å": -0.01, "Bader_charge_e": [3.35, 3.36], "change_of_Löwdin_charge_e": 0.08, "back_bonds_an_atom": {"before": 3.0, "kept": 3.0}, "kept_back_bonds": {"to": "O", "length_Å": [1.63, 1.622], "ICOHP_eV": [-8.81, -8.96], "ICOBI": [0.747, 0.764]}}], "broken_back_bonds_in_the_cell": 0}, "levels_eV": {"about": "The edges are the highest filled and lowest empty levels on the mesh, from the vacuum over the top face. The whole slab's are often states of its untreated back, so the upper half's take only levels with a third or more of their weight above about the starting slab's middle, and can jump by 1 eV or more as a level crosses that share. They are a thin slab's, which may be surface states, and aren't the bulk's ionisation energy or electron affinity.", "edges": {"r²SCAN+rVV10": {"before": {"whole_slab": [-8.07, -1.61], "upper_half": [-8.07, -1.61]}, "after": {"whole_slab": [-8.37, -1.95], "upper_half": [-8.37, -1.95]}}, "HSE06": {"before": {"whole_slab": [-9.01, -1.45], "upper_half": [-9.01, -1.45]}, "after": {"whole_slab": [-9.31, -1.78], "upper_half": [-9.31, -1.78]}}}, "rise_of_the_vacuum_level_over_the_held_atoms'_potential": {"r²SCAN+rVV10": 0.39, "RPBE": 0.38, "rev-vdW-DF2": 0.38, "HSE06": 0.39}}, "other_structures": {"others_that_r²SCAN+rVV10_relaxed_to_within_0.01_to_0.2_eV_a_cell": 8, "some_with_other_sites_or_bonds (which needn't be the next lowest)": [{"r²SCAN+rVV10_energy_above_this_one_eV_a_cell": 0.18, "added_atoms": "2 F bonded to 1 Si. Broken bonds of the surface's own: 1."}]}, "structure": {"about": "Relaxed in r²SCAN+rVV10, in Cartesian Å, and without its 68 deepest atoms.", "cell": [[12.048, 0.0, 0.0], [-0.184, 12.041, 0.0], [0.0, 0.0, 30.0]], "added": ["F 2.55 6.64 12.83", "F 10.41 2.32 12.02"], "others": ["H 5.68 8.60 12.24", "H 6.21 4.25 11.86", "O 5.78 3.41 11.69", "O 0.46 7.51 11.55", "O 7.62 5.97 11.49", "Si 2.06 7.26 11.48", "O 5.51 8.34 11.33", "H 7.01 6.70 11.33", "O 2.86 8.64 11.23", "O 8.04 2.13 11.03", "Si 9.52 2.75 10.81", "O 9.98 7.03 10.77", "O 4.43 10.73 10.77", "O 9.52 4.36 10.71", "Si 6.48 2.44 10.62", "Si 4.28 9.13 10.60", "Si 8.90 5.84 10.49", "O 5.59 1.10 10.47", "Si 11.46 7.49 10.30", "O 2.35 6.21 10.27", "O 10.57 11.29 9.99", "H 10.61 0.19 9.83", "Si 4.67 11.93 9.70", "O 11.57 8.95 9.61", "O 10.24 2.08 9.49", "O -0.08 6.31 9.28", "O 6.59 3.17 9.16", "O 3.41 0.33 9.10", "O 4.30 8.79 9.03"]}, "beyond_DFT": {"method": "The RPA is exact exchange and the random-phase approximation's correlation on PBEsol's orbitals, in our DFT code, as single points without spin on the r²SCAN+rVV10 structures, and rSE adds renormalised single excitations. The slabs have one shifted k-point, or 2×2 where that needed a large correction, and 10 Å or more of vacuum, and the response a cutoff of 200 eV, with our DFT code's own corrections for the mesh and that cutoff. A 2×2 mesh moved three such energies by at most 2%, and six with large corrections by 1 to 22% (about 0.02 eV at most). 400 eV moved three on Si(100) by about 1%. These values haven't been checked against measurements.", "k_mesh": "1×1", "reaction": "OH(surface) + HF(g) → F(surface) + H₂O(g)", "mean_from_the_starting_surface_eV": {"RPA": -0.37, "RPA+rSE": -0.39}}, "run_times": ["r²SCAN+rVV10 relaxation of the starting surface in our DFT code, with other functionals' single points, 2 runs (101 atoms): 621 to 780 s each on 16 vCPUs (AMD EPYC).", "r²SCAN+rVV10 relaxations of a gas in our DFT code, with other functionals' single points, 5 runs (2 to 3 atoms): 29 to 1,851 s each on 8 vCPUs (AMD EPYC).", "r²SCAN+rVV10 relaxations with the treatment undone, in our DFT code (101 atoms): 941 s on 16 vCPUs (Intel Xeon).", "HSE06 single points in our DFT code, from r²SCAN+rVV10's states, 2 runs (99 to 101 atoms): 725 to 789 s each on 32 vCPUs (Intel Xeon).", "basin hopping on the learned potentials PET-MAD-XS and PET-MAD-S (1.6), 2 runs (99 atoms): 944 to 1,279 s each on 16 vCPUs (AMD EPYC, Intel Xeon).", "r²SCAN+rVV10 relaxations of a coverage's candidates in our DFT code, with other functionals' single points, 2 runs (99 atoms): 632 to 2,167 s each on 16 vCPUs (AMD EPYC, AMD EPYC 9755).", "relaxations with a learned potential, and not DFT (99 atoms): 1 s on one shared H100.", "a look for atoms to remove, on the learned potential PET-MAD-S (1.6): 2 s on 16 vCPUs (AMD EPYC).", "the RPA on PBEsol's orbitals, in our DFT code, 3 runs (3 to 101 atoms): 14 to 70 s each on one H100.", "the RPA on PBEsol's orbitals, in our DFT code (2 atoms): 10 s on one H200."]}